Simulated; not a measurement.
{"formula": "HoPt2Si", "space_group": "Pnma", "property": "surface energy and work function", "of": {"face": "(0 1 0)", "terminations": ["HoSi, with Pt at 1.38 Å beneath it as cut", "Pt, with Pt at 0.70 Å beneath it as cut"]}, "method": {"name": "r²SCAN on a slab", "program": "our DFT code", "known_error": "In our r²SCAN tests, work functions were 0.2 eV too low on average and up to 0.7 (37 faces of 16 crystals), and five elements' mean surface energies within 21% of measurement; compounds' are untested."}, "notes": ["The surface stress is rough: in our test on one face of a metal, it went from 0.8 to 1.9 N/m with the mesh and the thickness.", "The cut breaks 22.6 Ho–Pt (2.97 to 3.49 Å), 15.1 Pt–Si (2.47 to 2.60 Å) and 5.0 Pt–Pt (2.76 Å) bonds per nm², for the two new faces together.", "The slab's two sides differ, so its energy and stress are their means, and any pair of numbers is in the order of the terminations.", "The slab is bare and stoichiometric. A learned potential (PET-OMat) chose its cut and starting positions, from which r²SCAN relaxed it, with its middle held. A reconstruction may have been missed, and no other thickness was tried.", "The values leave out spin–orbit coupling.", "The remaining notes are on the crystal's structure and ground state.", "Ho is calculated as trivalent, with its 4f electrons held in the core, so their moment and levels are left out. Its PAW file is pslibrary's, regenerated with an added f projector that was set by agreement with VASP.", "The ground state's values with spin–orbit coupling are our DFT code's without it, plus the changes that VASP finds in r²SCAN, since our DFT code can't add it with our PAW files that hold 4f electrons in the core."], "values": {"mean_surface_energy_J_per_m2": 1.9, "work_function_eV": [3.29, 4.57], "mean_tensile_surface_stress_averaged_over_directions_N_per_m": 0.3, "outer_atoms_move_out_from_slab_middle_A": [{"Ho": -0.1, "Si": -0.13}, {"Pt": -0.22}]}, "structure": {"cell": {"a": 7.257, "b": 6.917, "c": 5.489}, "sites": [["Ho", "4c", 0.0262, 0.25, 0.1376], ["Pt", "8d", 0.1815, 0.0507, 0.5908], ["Si", "4c", 0.3792, 0.25, 0.8632]], "relaxed_in": "r²SCAN", "starting_structure": "a calculated one from the Materials Project", "slab": {"atoms": 32, "thickness_A": 13.8, "surface_cell": {"a": 5.49, "b": 7.26, "gamma": 90.0}}}, "ground_state": {"method": "r²SCAN", "program": "our DFT code", "energy_above_hull_meV_per_atom": 0, "magnetic_order_without_4f_moments": "none"}, "notes_on_the_results": {"notes": ["Another cut of this face gives 1.93 J/m², as the mean of its two sides."]}, "run_times": {"this_property": ["The learned potential PET-OMat, first guess at the structure, which DFT may not use (16 atoms): 13 s on 4 vCPUs (AMD EPYC).", "The learned potential PET-OMat, screening and relaxations of candidate slabs, 3 runs (at most 112 atoms): from 61 s (1 face) to 3.6 min (13 faces) on 16 vCPUs (AMD EPYC), summing to 5.8 min.", "Our DFT code, r²SCAN relaxation in a fixed cell, 4 runs (cell with vacuum): from 69 s (32 atoms, 42 k-points, 4 steps) to 3.5 min (48 atoms, 24 k-points, 6 steps) on 16 vCPUs (Intel Xeon), summing to 8.4 min.", "Our DFT code, r²SCAN single point, 7 runs: from 26 s (16 atoms, 720 k-points) to 3.0 min (32 atoms, 80 k-points, cell with vacuum) on 16 vCPUs (Intel Xeon), summing to 11 min.", "Together these used 6.7 vCPU-hours.", "These runs were for 4 cuts of its faces together."]}}